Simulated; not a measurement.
{"formula": "RbLiTiSe3", "space_group": "C2/c", "property": "effective masses", "method": {"name": "r²SCAN+rVV10 without spin–orbit coupling or phonons, as the bare bands' conductivity masses, averaged over each edge's carriers at 300 K", "program": "The DFT code and BoltzTraP2 26.3.1", "known_error": "In our tests against HSE06 with spin–orbit coupling, r²SCAN's mean masses were 8% off for the electrons of 12 semiconductors and 13% off for the holes of nine, which were mostly too light."}, "notes": ["A carrier's mass is the harmonic mean over directions.", "The distance to the next band is the least at one k-point, among the states within 0.1 eV of the edge.", "Values are capped at 50 mₑ. A heavier mass is only rough, and the interpolation's noise can make it far too light."], "caution": "The crystal's structure or ground state is in some doubt; see the notes after the results.", "structure": {"cell": {"a": 7.032, "b": 13.041, "c": 6.858, "beta": 99.84}, "sites": [["Rb", "4e", 0, 0.2445, 0.25], ["Li", "4e", 0, 0.9297, 0.25], ["Ti", "4e", 0, 0.5567, 0.25], ["Se", "4e", 0, 0.7348, 0.25], ["Se", "8f", 0.2395, 0.4707, 0.5067]], "relaxed_in": "r²SCAN+rVV10", "starting_structure": "a calculated one, made by putting other elements into a structure from the Materials Project or the Crystallography Open Database and relaxing it with the learned potential PET-OMat"}, "values": {"electron_mass_mₑ": 1.2, "electron_masses_by_direction_mₑ": {"at 12° from [101]": 0.62, "at 11° from [10−1]": 1.2, "along b": "over 50"}, "electron_density_of_states_mass_mₑ": 2.5, "effective_density_of_conduction_states_at_300_K_per_cm3": 9.8e+19, "conduction_bottom_at": "Γ", "distance_to_the_next_conduction_band_eV": 0.44, "hole_mass_mₑ": 0.55, "hole_masses_by_direction_mₑ": {"at 14° from the normal to the ab plane": 0.33, "at 14° from a": 0.51, "along b": 2.2}, "hole_density_of_states_mass_mₑ": 0.66, "effective_density_of_valence_states_at_300_K_per_cm3": 1.4e+19, "valence_top_at": "Γ", "distance_to_the_next_valence_band_eV": 0.32}, "ground_state": {"method": "r²SCAN+rVV10", "program": "dft", "energy_above_hull_meV_per_atom": 17, "magnetic_order": "none"}, "notes_on_the_results": {"notes": ["Electrons, whose edge lies at Γ: 0.62 mₑ at 12° from [101], 1.20 at 11° from [10−1] and 200 along b, with a harmonic mean of 1.22. Their density-of-states mass, with all bands and valleys, is 2.47 mₑ. At the edge's own wavevector, the next band lies 0.71 eV higher. Among the states within 0.1 eV of the edge, that vertical distance falls to about 0.44 eV.", "The remaining notes are on the crystal's structure and ground state.", "At its size, the gap in r²SCAN+rVV10 is typically 20 to 40% too narrow, by our tests, and can be under half the real one."]}, "run_times": {"this_property": ["r²SCAN+rVV10 single point with band energies, 6 runs (12 atoms, 80 k-points): from 7 s (bands at 102 k-points) to 23 s (bands at 320 k-points) on 16 vCPUs (AMD EPYC), summing to 85 s.", "BoltzTraP2, band interpolation and Boltzmann transport (12 atoms, 4 bands, 612 irreducible k-points): 29 s on 4 vCPUs (AMD EPYC).", "Together these used 25 vCPU-minutes."]}}